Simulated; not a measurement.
{"formula": "K3Hg3(SO3)2Br5", "space_group": "Pnma", "property": "orbital make-up of the electronic states", "method": {"name": "r²SCAN, with Löwdin's projections of the states", "program": "our DFT code", "known_error": "In our tests on 61 crystals, our DFT code and VASP agreed within 0.05 eV on a centre and 1 point on a share nine times in ten, but another choice of orbitals often changes a share by 10 to 60% of itself, and typically moves a centre by 0.1 eV, or by 0.3 for an early metal's d and 0.7 for a metal's p."}, "notes": ["Our DFT code projects the states on free atoms' orbitals, made orthogonal by Löwdin's method, and our own script averages over energy, so counts and shares are approximate.", "A shell's centre is the mean energy of the middle 80% of its filled states, over all its element's atoms, and its marks are the means around their 10% and 90% points. Its count includes its share of the bonds, so a formally empty shell has one too.", "What a shell has below the lowest energy that is counted, as in the 2s bands of N, O and F, is left out, so its count can be short.", "Energies are from the valence-band top, and states are counted down to −12 eV, or −17 for K 3p and Hg 5d. A shell may have gaps between its marks, so its centre is a mean and needn't be a level. Weight in a distant band can pull a mark far out, and the centre too.", "The shares of the highest filled and the lowest empty state are means over any states that are degenerate with them. Those within 0.3 eV can differ, since a flatter band nearby can outweigh that state.", "These states are calculated without spin–orbit coupling, which would split Br 4p and Hg 5d.", "The remaining notes are on the crystal's structure and ground state.", "The gap in r²SCAN is typically 20 to 30% too narrow, by our tests."], "caution": "Some of these results are doubtful; see the notes after them.", "values": {"filled_shells": {"K 3p": {"electrons_per_atom": 6.0, "centre_eV": -12.16, "lower_mark_eV": -12.4, "upper_mark_eV": -12.0}, "Hg 5d": {"electrons_per_atom": 9.9, "centre_eV": -5.97, "lower_mark_eV": -6.7, "upper_mark_eV": -5.1}, "S 3p": {"electrons_per_atom": 1.9, "centre_eV": -6.67, "lower_mark_eV": -9.5, "upper_mark_eV": -3.0}, "Br 4p": {"electrons_per_atom": 5.6, "centre_eV": -1.94, "lower_mark_eV": -4.3, "upper_mark_eV": -0.7}, "O 2p": {"electrons_per_atom": 4.9, "centre_eV": -3.37, "lower_mark_eV": -6.9, "upper_mark_eV": -1.1}}, "shares_within_0.3_eV_of_the_valence_band_top_percent": {"Br 4p": 42, "O 2p": 26, "S 3p": 6, "Hg 5d": 6, "the rest": 20}, "shares_within_0.3_eV_of_the_conduction_band_bottom_percent": {"Br 4p": 30, "O 2p": 6, "S 3p": 4, "Hg 5d": 3, "the rest": 57}, "shares_of_the_highest_filled_state_percent": {"Br 4p": 41, "O 2p": 27, "Hg 5d": 7, "S 3p": 7, "the rest": 19}, "shares_of_the_lowest_empty_state_percent": {"Br 4p": 27, "O 2p": 7, "S 3p": 7, "Hg 5d": 4, "the rest": 55}}, "structure": {"cell": {"a": 22.537, "b": 6.207, "c": 12.688}, "sites": [["K", "4c", 0.0051, 0.25, 0.1276], ["K", "4c", 0.3823, 0.25, 0.133], ["K", "4c", 0.49, 0.25, 0.8659], ["Hg", "4c", 0.1813, 0.25, 0.3588], ["Hg", "4c", 0.1897, 0.25, 0.8815], ["Hg", "4c", 0.3101, 0.25, 0.6232], ["S", "4c", 0.0793, 0.25, 0.4231], ["S", "4c", 0.0849, 0.25, 0.8404], ["Br", "4c", 0.1849, 0.25, 0.1288], ["Br", "4c", 0.1995, 0.25, 0.6252], ["Br", "4c", 0.2975, 0.25, 0.3651], ["Br", "4c", 0.3042, 0.25, 0.8899], ["Br", "4c", 0.4202, 0.25, 0.6229], ["O", "4c", 0.0377, 0.25, 0.3331], ["O", "4c", 0.0528, 0.25, 0.9407], ["O", "8d", 0.0718, 0.0535, 0.4878], ["O", "8d", 0.0722, 0.054, 0.7778]], "relaxed_in": "r²SCAN", "starting_structure": "a calculated one from the Materials Project"}, "ground_state": {"method": "r²SCAN", "program": "our DFT code", "energy_above_hull_meV_per_atom": 59, "magnetic_order": "none"}, "notes_on_the_results": {"notes": ["The highest energy at which K 3p holds most of the states is −11.99 eV, and the next band begins 1.75 eV above that.", "The rest of the states lies in shells that aren't named, such as most elements' outer s, or in no orbital, as between the atoms. At the conduction-band bottom it is so large that the named shells are a poor description. Most metals' empty p shells aren't projected on, so their neighbours' counts and shares take in part of that weight."]}, "run_times": {"this_property": ["Our DFT code, r²SCAN single point with density of states (76 atoms, 36 k-points, 135-point k-mesh for the density of states): 6.7 min on 16 vCPUs (AMD EPYC)."]}}